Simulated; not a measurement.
{"formula": "CeRhAs", "space_group": "Pnma", "property": "relaxed structure and ground state", "method": {"name": "r²SCAN+D4", "program": "dft", "in_general": "The crystal is relaxed with density functional theory in a plane-wave PAW code, using r²SCAN+D4, with spin. That is r²SCAN, a meta-GGA functional, with the D4 correction for dispersion forces. DFT starts from a learned potential's guess (PET-MAD or PET-OMat) where that lies near the starting structure, and from the starting structure too where the guess goes far. A few collinear magnetic orders are tried wherever a moment survives, and the relaxation keeps the starting symmetry unless such an order lowers it. All this is at 0 K, for perfectly ordered crystals, without zero-point energy, spin–orbit coupling or a Hubbard U. D4 adds an attraction between pairs of atoms, whose strength goes by their elements, their numbers of neighbours and their estimated charges, and a term for triples. For many elements the pairs' strength can change abruptly with the number of neighbours, which put steps of up to 40 meV per atom in the energies of their measured crystals as we scaled the cells. Such steps turned up with Be, Na, Mg, K, Ca, Cr, Mn, Fe, Co, Ni, Rb, Sr, Tc, Ru, Pd, In, Sn, Cs, Ba, Eu, Re, Os, Tl and Pb, though seldom with some of them. Smaller ones, of up to about 7 meV per atom, also turned up with some of the other elements, most often Mo and W."}, "notes": ["r²SCAN leaves the 4f electron of trivalent Ce at the Fermi level, which can make an insulator a metal. A partly filled 4f shell has several states in r²SCAN, and a calculation can end in one that is up to 0.1 eV per atom above the lowest."], "values": {"volume_Å3_per_atom": 19.99, "density_g_per_cm3": 8.81, "formation_energy_eV_per_atom": -1.252, "band_gap_eV": 0.11, "least_direct_gap_eV": 0.13, "magnetic_order": "antiferromagnetic", "net_spin_moment_μB_per_formula_unit": 0.0, "largest_atomic_spin_moment_μB": 0.32}, "structure": {"cell": {"a": 7.615, "b": 4.408, "c": 7.144}, "sites": [["Ce", "4c", -0.0093, 0.25, 0.2301], ["Rh", "4c", 0.2537, 0.25, 0.5594], ["As", "4c", 0.2808, 0.25, 0.9063]], "relaxed_in": "r²SCAN+D4", "starting_structure": "a measured one from the Crystallography Open Database", "before_relaxation": {"space_group": "Pnma", "cell": {"a": 7.535, "b": 4.308, "c": 7.365}, "sites": [["Ce", "4c", 0.0018, 0.25, 0.2278], ["Rh", "4c", 0.2212, 0.25, 0.5758], ["As", "4c", 0.2639, 0.25, 0.9125]]}}, "measured": ["Measured at an unlisted temperature: a = 7.535 Å, b = 4.308 Å and c = 7.365 Å (Journal of Alloys and Compounds 313, 5, 2000; COD 1521878). The relaxed volume is 0.3% larger. In the measured cell, the relaxed fractional coordinates put every atom within 0.28 Å of its measured place. One As atom's nearest Ce in the measured crystal lies at 3.05 Å, and in the relaxed one those two lie 3.20 Å apart. One Rh atom's 2 nearest Ce in the measured crystal lie at a mean of 3.06 Å, and in the relaxed one the same atoms lie at a mean of 2.92 Å. Either the calculation or the measurement may be at fault, since published coordinates are often much less sure than the cell."], "notes_on_the_results": {"notes": ["Relaxed CeRhAs: space group Pnma, 12 atoms in the primitive cell, 19.99 Å³ per atom, 8.81 g/cm³", "Neighbours: Ce has 6 Rh (1 at 2.74 and 5 at 3.09 to 3.25 Å), 6 As at 3.05 to 3.20 Å and 2 Ce at 3.82 Å. Rh has 3 As (2 at 2.47 and 1 at 2.49 Å) and 6 Ce (1 at 2.74 and 5 at 3.09 to 3.25 Å). As has 3 Rh (2 at 2.47 and 1 at 2.49 Å) and 6 Ce at 3.05 to 3.20 Å.", "DFT ends in this structure both from the starting structure and from a learned potential's guess.", "Formation energy: −1.252 eV per atom, from fcc Ce (space group Fm-3m), fcc Rh (space group Fm-3m) and grey As (space group R-3m).", "Magnetism: antiferromagnetic, with no net moment. Spins are opposed in all of the Ce–Ce pairs at 3.82 Å and in half at 3.96 Å. The moments within atomic spheres, whose radii are about 0.4 of each atom's shortest bond and so grow with it, are Ce ±0.32 μB.", "This is the lowest state found from 15 collinear starts. On the structure relaxed from parallel spins, rougher runs with fewer k-points give the states these energies in meV per Ce, by the share of Ce–Ce pairs that are opposed: this order (all at 3.81 Å, half at 3.94 Å and all at 7.14 Å), −1.6; half at 3.81 Å, half at 3.94 Å and all at 7.14 Å, −1.4; none at 3.81 Å, half at 3.94 Å and all at 7.14 Å, −1.2; none at 3.81 Å, all at 3.94 Å and none at 7.14 Å, −0.7; no moments, 0. With each relaxed and with the full k-points, this state lies 2.1 meV per Ce below the state without moments.", "Band gap (r²SCAN+D4): 0.11 eV, indirect. The least direct gap is 0.13 eV. That is in the zone of the magnetic cell, which is twice as large as the crystal's primitive cell and folds its bands."]}, "run_times": {"this_calculation": ["r²SCAN+D4 single point, 11 runs (12 atoms): from 77 s (144 k-points, light settings) to 8.1 min (144 k-points, spin-polarised, light settings) on 4 vCPUs, summing to 41 min.", "r²SCAN+D4 single point, 13 runs: from 36 s (12 atoms, 384 k-points) to 3.5 min (24 atoms, 192 k-points, spin-polarised) on 16 vCPUs, summing to 25 min.", "r²SCAN+D4 relaxation, 6 runs: from 3.6 min (12 atoms, 160 k-points, 17 steps) to 25 min (24 atoms, 192 k-points, spin-polarised, 8 steps) on 16 vCPUs, summing to 47 min.", "r²SCAN+D4 single point with band energies, 2 runs (24 atoms, 192 k-points, spin-polarised): 3.8 min (bands at 16 k-points) and 3.9 min (bands at 114 k-points) on 16 vCPUs (AMD EPYC).", "Together these used 24 vCPU-hours."]}}